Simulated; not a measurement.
{"formula": "KPrCr2O8", "space_group": "P-3m1", "property": "relaxed structure and formation energy", "method": {"name": "r²SCAN", "program": "our DFT code", "known_error": "On compounds of trivalent lanthanides with 4f in the core in our tests, it missed measured volumes by 1.5% and five formation enthalpies by 0.1 eV per atom on average. Its competing phases and elements may have used any of our builds. Put on one zero, their energies agreed within 0.13 meV per atom in nine of ten, but about one magnetic run in fifty ended in another state."}, "notes": ["A learned potential took the relaxation's first steps, and DFT finished it. No distortion of lower symmetry was looked for, except any that an order of spins or orbitals brings, so the crystal may be unstable against one.", "The hull is built from a list of measured and predicted phases of these elements, in the same method. Most of those were relaxed by a learned potential and then loosely by DFT, which in a few left the potential's cell as it was.", "A label such as O1 counts that element's sites, in the structure's order.", "Our list of phases has no other structure of this formula, so none was compared.", "Pr is calculated as trivalent, with its 4f electrons held in the core, so their moment and levels are left out. Its PAW file is pslibrary's, regenerated with an added f projector that was set by agreement with VASP.", "Holding 4f in the core leaves false steps in formation energy from one lanthanide to the next. In our tests against measurement, and relative to La₂O₃, the sesquioxides in plain r²SCAN are bound too weakly by 0.4 eV for each Pr, 0.25 for Nd and 0.1 for Sm, and too strongly by up to 0.1 for Tb to Er and 0.2 for Tm. Gd's and Lu's, with 4f in the valence, are 0.15 and 0.2 too weak on that scale. The steps are smaller in alloys. The energy above the hull mostly cancels these steps. A frozen 4f shell overstates the lanthanides' contraction. In our r²SCAN tests against measured cells, insulators' volumes were typically 2% too large with Pr or Nd and 1 to 2% too small with Dy to Tm, against 0.5% too large with Y, La or Lu. Pr's filled 4f level can really lie above the anions' bands, and narrow the gap greatly. Pr₂O₃'s measured optical gap is 3.9 eV (quoted by Boust et al., arXiv:2110.00400), while in our test HSE06 gave 5.3 with Pr's 4f shell frozen.", "The gap in r²SCAN is usually too narrow, unless a real 4f level lies inside it."], "values": {"formation_energy_eV_per_atom": -2.339, "energy_above_hull_meV_per_atom": 22, "band_gap_eV": 3.01, "gap_is_direct": true, "least_direct_gap_eV": 3.01, "density_g_per_cm3": 3.07, "volume_Å3_per_atom": 18.55, "magnetic_order_without_4f_moments": "none", "dimensions_of_bonding": 3, "is_polar": false, "nearest_neighbours_Å": {"Cr–O": 1.59, "Pr–O": 2.37, "K–O": 2.88}, "neighbours": {"K": "12 O (6 at 2.88 and 6 at 3.36 Å)", "Pr": "6 O at 2.37 Å [PrO₆ octahedron, angles 82 to 98°]", "Cr": "4 O (1 at 1.59 and 3 at 1.66 Å) [CrO₄ tetrahedron]", "O1": "1 Cr at 1.59 Å and 3 K at 3.36 Å", "O2": "1 Cr at 1.66 Å, 1 Pr at 2.37 Å and 1 K at 2.88 Å"}, "shortest_distances_of_other_pairs_Å": {"K–Cr": 3.76, "K–Pr": 3.81, "Pr–Cr": 3.96}, "lowest_mixture_of_other_formulas": [{"formula": "Pr2Cr3O12", "space_group": "Fddd", "share_of_atoms": 0.708, "formation_energy_eV_per_atom": -2.448, "structure_is_by_analogy": true}, {"formula": "K2CrO4", "space_group": "Pnma", "share_of_atoms": 0.292, "formation_energy_eV_per_atom": -2.149, "structure_is_from": "the Materials Project"}], "energy_above_that_mixture_meV_per_atom": 22}, "structure": {"cell": {"a": 5.81, "c": 7.614}, "sites": [["K", "1a", 0, 0, 0], ["Pr", "1b", 0, 0, 0.5], ["Cr", "2d", "1/3", "2/3", 0.2238], ["O", "2d", "1/3", "2/3", 0.0149], ["O", "6i", 0.1782, 0.8218, 0.2963]], "relaxed_in": "r²SCAN", "before_relaxation": {"source": "a calculated one from the Alexandria database", "space_group": "P-3m1", "cell": {"a": 5.883, "c": 7.833}, "sites": [["K", "1a", 0, 0, 0], ["Pr", "1b", 0, 0, 0.5], ["Cr", "2d", "1/3", "2/3", 0.2332], ["O", "2d", "1/3", "2/3", 0.0266], ["O", "6i", 0.1776, 0.8224, 0.3041]]}}, "notes_on_the_results": {"notes": ["Through its 6 O, Pr shares corners with 6 Cr. Through its 4 O, Cr shares corners with 3 Pr. That count leaves out K.", "The formation energy is relative to bcc K, double hcp Pr, antiferromagnetic bcc Cr and O₂ molecules.", "The relaxed crystal is itself among the listed phases, one from Alexandria.", "No moments survive from a start with parallel spins.", "The band gap is direct, at Γ."]}, "run_times": {"relaxation_and_ground_state": ["The learned potential PET-OMat, first guess at the structure, which DFT may not use (12 atoms): 13 s on 4 vCPUs (AMD EPYC).", "Our DFT code, r²SCAN single point, 2 runs (12 atoms): 10 s (48 k-points, spin-polarised) and 16 s (240 k-points) on 4 vCPUs (Intel Xeon).", "Our DFT code, r²SCAN relaxation (12 atoms, 48 k-points, 7 steps): 19 s on 4 vCPUs (Intel Xeon).", "Our DFT code, r²SCAN single point with band energies, 2 runs (12 atoms, 48 k-points): 12 s (bands at 8 k-points) and 17 s (bands at 38 k-points) on 4 vCPUs (Intel Xeon).", "Together these used 5.8 vCPU-minutes."]}}